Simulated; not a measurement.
{"formula": "Sr4Ir2In3", "space_group": "C2/m", "property": "Bader charges", "method": {"name": "r²SCAN, with Bader's analysis of the density", "program": "our DFT code", "known_error": "In our tests on over 100 crystals, our DFT code's and VASP's mean charges of an element differed by 0.01 e in the median, and by about 0.3 e at most, in perchlorates, where our DFT code's match a calculation with all the electrons."}, "notes": ["Sites are numbered by element in the order of the structure's list, and are given only where an element's atoms differ by 0.05 e or more.", "A Bader charge is not an oxidation state: in a salt it's usually smaller, and in an alloy it also counts how the atoms share the space.", "Our own script averages the atoms' charges, and gives any maximum of the density on a bond between two like atoms of a non-metal or metalloid to those atoms.", "Electrons between the atoms, as in an electride, count as an atom's unless the density has a maximum there.", "The values leave out spin–orbit coupling."], "structure": {"cell": {"a": 17.018, "b": 4.284, "c": 7.799, "beta": 109.98}, "sites": [["Sr", "4i", 0.2251, 0, 0.1761], ["Sr", "4i", 0.4246, 0, 0.6359], ["Ir", "4i", 0.4085, 0, 0.0578], ["In", "2a", 0, 0, 0], ["In", "4i", 0.1023, 0, 0.7292]], "relaxed_in": "r²SCAN", "starting_structure": "a calculated one from the Alexandria database"}, "values": {"mean_charges_e": {"Sr": 1.23, "Ir": -1.71, "In": -0.5}, "charges_of_unlike_sites_e": {"In1": 0.04, "In2": -0.78}, "mean_basin_volumes_Å3": {"Sr": 23.8, "Ir": 32.6, "In": 35.6}}, "ground_state": {"method": "r²SCAN", "program": "our DFT code", "energy_above_hull_meV_per_atom": 82, "magnetic_order": "none"}, "run_times": {"this_property": ["Our DFT code, r²SCAN single point with Bader charges (9 atoms, 405 k-points): 15 s on 16 vCPUs (AMD EPYC)."]}}